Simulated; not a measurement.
{"series": "Guests at the coincidence interface of Cu(111) with Ta-terminated WC-type TaN(0001)", "what_changes": "the guest", "about": "These values are gathered from the members' own records, and the series may have further members that aren't given here. A pair of members is compared in the methods that have both. The methods disagree on it if two put it in opposite orders, each by more than any stated margin, and it's otherwise too close to tell if one is within that margin. Signs are counted likewise. A percentage is null where the mean size is within the margin. Agreement between methods doesn't show that they're right.", "quantities": [{"quantity": "segregation energy, in eV: the guest's lowest form at the interface less its lowest in the bulk, so negative where it's bound", "methods_and_checks": [{"for": ["H", "B", "C", "N", "O", "F", "Mg", "Al", "Si", "P", "S", "Cl", "Ti", "V", "Ni", "Zn", "Ga", "Ge", "Zr", "Nb", "Mo", "Ru", "Pd", "Ag", "In", "Sn", "Hf", "Ta", "W", "Re", "Pt", "Au", "Bi"], "about": "r²SCAN relaxations, from a learned potential's search, with the other methods as single points on those structures, scaled to their own lattices. They're at 0 K, with one guest in a small periodic cell. In our tests on 6 cases at interfaces, twice the area moved the lowest segregation energy by 0.04 eV on average (8% of the mean size, and at most 0.11 eV), and the change in the work of separation by 0.07 eV on average (8% of the mean size, and at most 0.18 eV). Harder searches on other potentials found a form over 0.05 eV lower, in the bulk or at the interface, in none of 20 random cases, and on the faces in 4 of 20. None of those tests had a compound wire or SiO2. Too few measurements could be compared to pass or fail our segregation energies at interfaces. Against the only one, a loosely measured enthalpy at Al's interface with Al₂O₃, r²SCAN bound the guest too weakly, by 57% of the measured size."}, {"for": ["Cr", "Mn", "Fe", "Co"], "about": "r²SCAN relaxations, from a learned potential's search, with the other methods as single points on those structures, scaled to their own lattices. They're at 0 K, with one guest in a small periodic cell. In our tests on 6 cases at interfaces, twice the area moved the lowest segregation energy by 0.04 eV on average (8% of the mean size, and at most 0.11 eV), and the change in the work of separation by 0.07 eV on average (8% of the mean size, and at most 0.18 eV). Harder searches on other potentials found a form over 0.05 eV lower, in the bulk or at the interface, in none of 20 random cases, and on the faces in 4 of 20. None of those tests had a compound wire or SiO2. Too few measurements could be compared to pass or fail our segregation energies at interfaces. Against the only one, a loosely measured enthalpy at Al's interface with Al₂O₃, r²SCAN bound the guest too weakly, by 57% of the measured size."}], "members": [{"member": "H", "r²SCAN": -0.62, "PBEsol": -0.56, "RPBE": -0.65}, {"member": "B", "r²SCAN": -1.47, "PBEsol": -1.41, "RPBE": -1.42}, {"member": "C", "note": "In its lowest form at the interface the two sides have sheared by 0.4 Å, which one atom couldn't do to a wide interface, so its energy depends on the cell's coverage.", "r²SCAN": -2.02, "PBEsol": -1.95, "RPBE": -2.03}, {"member": "N", "r²SCAN": -2.77, "PBEsol": -2.7, "RPBE": -2.75}, {"member": "O", "r²SCAN": -2.8, "PBEsol": -2.74, "RPBE": -2.71}, {"member": "F", "r²SCAN": -1.12, "PBEsol": -1.04, "RPBE": -0.98}, {"member": "Mg"}, {"member": "Al", "r²SCAN": -0.18, "PBEsol": -0.1, "RPBE": -0.18}, {"member": "Si", "PBEsol": -0.5, "RPBE": -0.54}, {"member": "P", "RPBE": -0.76}, {"member": "S", "PBEsol": -0.9, "RPBE": -1.08}, {"member": "Cl", "RPBE": -0.54}, {"member": "Ti", "r²SCAN": -0.35, "PBEsol": -0.25, "RPBE": -0.36}, {"member": "V", "r²SCAN": -0.5, "PBEsol": -0.56}, {"member": "Cr", "r²SCAN": -0.13, "RPBE": -0.19}, {"member": "Mn", "r²SCAN": -0.04}, {"member": "Fe", "r²SCAN": -0.44, "PBEsol": -0.5}, {"member": "Co", "r²SCAN": -0.3, "PBEsol": -0.56, "RPBE": -0.5}, {"member": "Ni", "r²SCAN": -0.3, "PBEsol": -0.29}, {"member": "Zn", "RPBE": -0.05}, {"member": "Ga", "PBEsol": -0.19}, {"member": "Ge", "r²SCAN": -0.44, "PBEsol": -0.38, "RPBE": -0.4}, {"member": "Zr", "r²SCAN": -0.26, "PBEsol": -0.19, "RPBE": -0.38}, {"member": "Nb", "r²SCAN": -0.77, "PBEsol": -0.66, "RPBE": -0.8}, {"member": "Mo", "r²SCAN": -1.13, "PBEsol": -1.03, "RPBE": -1.1}, {"member": "Ru", "r²SCAN": -1.05}, {"member": "Pd", "r²SCAN": -0.18}, {"member": "Ag", "r²SCAN": -0.02, "RPBE": -0.09}, {"member": "In", "RPBE": -0.17}, {"member": "Sn", "r²SCAN": -0.1, "RPBE": -0.17}, {"member": "Hf", "r²SCAN": -0.16, "PBEsol": -0.09}, {"member": "Ta", "r²SCAN": -0.66, "PBEsol": -0.55, "RPBE": -0.7}, {"member": "W", "r²SCAN": -1.12, "RPBE": -1.1}, {"member": "Re", "r²SCAN": -1.37, "PBEsol": -1.28, "RPBE": -1.34}, {"member": "Pt", "r²SCAN": -0.39}, {"member": "Au", "RPBE": -0.1}, {"member": "Bi", "PBEsol": -0.09, "RPBE": -0.25}]}, {"quantity": "change in the ideal work of separation, in eV for each guest, when the interface is parted into two free faces, with the guest on the face of the wire", "methods_and_checks": [{"for": ["H", "B", "C", "N", "O", "F", "Mg", "Al", "Si", "P", "S", "Cl", "Ti", "V", "Ni", "Zn", "Ga", "Ge", "Zr", "Nb", "Mo", "Ru", "Pd", "Ag", "In", "Sn", "Hf", "Ta", "W", "Re", "Pt", "Au", "Bi"], "about": "r²SCAN relaxations, from a learned potential's search, with the other methods as single points on those structures, scaled to their own lattices. They're at 0 K, with one guest in a small periodic cell. In our tests on 6 cases at interfaces, twice the area moved the lowest segregation energy by 0.04 eV on average (8% of the mean size, and at most 0.11 eV), and the change in the work of separation by 0.07 eV on average (8% of the mean size, and at most 0.18 eV). Harder searches on other potentials found a form over 0.05 eV lower, in the bulk or at the interface, in none of 20 random cases, and on the faces in 4 of 20. None of those tests had a compound wire or SiO2. This sort missed its lab check, of the sign of a guest's effect on adhesion. With the guest in the lowest form that counted on either face, r²SCAN (in some cases r²SCAN+rVV10) had the right sign in 12 of 13 cases where it lowers a measured adhesion, and in 6 of 11 where it raises one (3 of 11 before we found values on oxides' faces unsound, and stopped counting them). With the guest kept on the wire's face those were 9 of 13 and 9 of 11. Most of the measurements are loose, and a bare face can be far more reactive than a real one."}, {"for": ["Cr", "Mn", "Co"], "about": "r²SCAN relaxations, from a learned potential's search, with the other methods as single points on those structures, scaled to their own lattices. They're at 0 K, with one guest in a small periodic cell. In our tests on 6 cases at interfaces, twice the area moved the lowest segregation energy by 0.04 eV on average (8% of the mean size, and at most 0.11 eV), and the change in the work of separation by 0.07 eV on average (8% of the mean size, and at most 0.18 eV). Harder searches on other potentials found a form over 0.05 eV lower, in the bulk or at the interface, in none of 20 random cases, and on the faces in 4 of 20. None of those tests had a compound wire or SiO2. This sort missed its lab check, of the sign of a guest's effect on adhesion. With the guest in the lowest form that counted on either face, r²SCAN (in some cases r²SCAN+rVV10) had the right sign in 12 of 13 cases where it lowers a measured adhesion, and in 6 of 11 where it raises one (3 of 11 before we found values on oxides' faces unsound, and stopped counting them). With the guest kept on the wire's face those were 9 of 13 and 9 of 11. Most of the measurements are loose, and a bare face can be far more reactive than a real one."}], "members": [{"member": "H", "note": "In r²SCAN, on the faces, the cell without the guest is magnetic, which may be an artefact. The clean Cu parts more easily within itself, so this isn't where the joint would break, and its own atoms may also gain by staying on the other face.", "RPBE": 0.0}, {"member": "B", "note": "In r²SCAN, on the faces, the cell without the guest is magnetic, which may be an artefact. The clean Cu parts more easily within itself, so this isn't where the joint would break, and its own atoms may also gain by staying on the other face.", "r²SCAN": 1.1, "PBEsol": 1.05, "RPBE": 1.2}, {"member": "C", "note": "In its lowest form at the interface the two sides have sheared by 0.4 Å, which one atom couldn't do to a wide interface, so its energy depends on the cell's coverage. In r²SCAN, on the faces, the cell without the guest is magnetic, which may be an artefact. The clean Cu parts more easily within itself, so this isn't where the joint would break, and its own atoms may also gain by staying on the other face.", "r²SCAN": 1.74, "PBEsol": 1.67, "RPBE": 1.83}, {"member": "N", "note": "In r²SCAN, on the faces, the cell without the guest is magnetic, which may be an artefact. The clean Cu parts more easily within itself, so this isn't where the joint would break, and its own atoms may also gain by staying on the other face.", "r²SCAN": 2.1, "PBEsol": 1.99, "RPBE": 2.06}, {"member": "O", "note": "In r²SCAN, on the faces, the cell without the guest is magnetic, which may be an artefact. The clean Cu parts more easily within itself, so this isn't where the joint would break, and its own atoms may also gain by staying on the other face.", "r²SCAN": 0.92, "PBEsol": 0.72}, {"member": "F", "note": "In r²SCAN, on the faces, the cell without the guest is magnetic, which may be an artefact. The clean Cu parts more easily within itself, so this isn't where the joint would break, and its own atoms may also gain by staying on the other face.", "r²SCAN": -1.32, "PBEsol": -1.45, "RPBE": -1.25}, {"member": "Mg", "note": "In r²SCAN, on the faces, the cell without the guest is magnetic, which may be an artefact. The clean Cu parts more easily within itself, so this isn't where the joint would break, and its own atoms may also gain by staying on the other face.", "r²SCAN": -0.56, "PBEsol": -0.6}, {"member": "Al", "note": "In r²SCAN, on the faces, the cell without the guest is magnetic, which may be an artefact. The clean Cu parts more easily within itself, so this isn't where the joint would break, and its own atoms may also gain by staying on the other face.", "r²SCAN": 0.01, "RPBE": 0.16}, {"member": "Si", "note": "In r²SCAN, on the faces, the cell without the guest is magnetic, which may be an artefact. The clean Cu parts more easily within itself, so this isn't where the joint would break, and its own atoms may also gain by staying on the other face.", "r²SCAN": 0.13, "PBEsol": 0.1}, {"member": "P", "note": "In r²SCAN, on the faces, the cell without the guest is magnetic, which may be an artefact. The clean Cu parts more easily within itself, so this isn't where the joint would break, and its own atoms may also gain by staying on the other face.", "r²SCAN": -0.21}, {"member": "S", "note": "In r²SCAN, on the faces, the cell without the guest is magnetic, which may be an artefact. The clean Cu parts more easily within itself, so this isn't where the joint would break, and its own atoms may also gain by staying on the other face.", "r²SCAN": -1.2, "PBEsol": -1.07, "RPBE": -0.92}, {"member": "Cl", "note": "In r²SCAN, on the faces, the cell without the guest is magnetic, which may be an artefact. The clean Cu parts more easily within itself, so this isn't where the joint would break, and its own atoms may also gain by staying on the other face.", "r²SCAN": -3.29, "PBEsol": -3.08, "RPBE": -2.89}, {"member": "Ti", "note": "In r²SCAN, on the faces, the cell without the guest is magnetic, which may be an artefact. The clean Cu parts more easily within itself, so this isn't where the joint would break, and its own atoms may also gain by staying on the other face.", "r²SCAN": 0.3, "PBEsol": 0.2, "RPBE": 0.31}, {"member": "V", "note": "In r²SCAN, on the faces, the cell without the guest is magnetic, which may be an artefact. The clean Cu parts more easily within itself, so this isn't where the joint would break, and its own atoms may also gain by staying on the other face.", "r²SCAN": 0.49, "PBEsol": 0.55, "RPBE": 0.5}, {"member": "Cr", "note": "In r²SCAN, on the faces, the cell without the guest is magnetic, which may be an artefact. The clean Cu parts more easily within itself, so this isn't where the joint would break, and its own atoms may also gain by staying on the other face.", "PBEsol": 0.36, "RPBE": 0.26}, {"member": "Mn", "r²SCAN": -0.1}, {"member": "Co", "note": "In r²SCAN, on the faces, the cell without the guest is magnetic, which may be an artefact. The clean Cu parts more easily within itself, so this isn't where the joint would break, and its own atoms may also gain by staying on the other face.", "r²SCAN": 0.31, "PBEsol": 0.63}, {"member": "Ni", "note": "In r²SCAN, on the faces, the cell without the guest is magnetic, which may be an artefact. The clean Cu parts more easily within itself, so this isn't where the joint would break, and its own atoms may also gain by staying on the other face.", "r²SCAN": 0.33, "PBEsol": 0.33, "RPBE": 0.3}, {"member": "Zn", "note": "In r²SCAN, on the faces, the cell without the guest is magnetic, which may be an artefact. The clean Cu parts more easily within itself, so this isn't where the joint would break, and its own atoms may also gain by staying on the other face.", "r²SCAN": -0.19, "PBEsol": -0.23, "RPBE": -0.16}, {"member": "Ga", "note": "In r²SCAN, on the faces, the cell without the guest is magnetic, which may be an artefact. The clean Cu parts more easily within itself, so this isn't where the joint would break, and its own atoms may also gain by staying on the other face.", "RPBE": -0.14}, {"member": "Ge", "note": "In r²SCAN, on the faces, the cell without the guest is magnetic, which may be an artefact. The clean Cu parts more easily within itself, so this isn't where the joint would break, and its own atoms may also gain by staying on the other face.", "r²SCAN": -0.39, "PBEsol": -0.39}, {"member": "Zr", "note": "In r²SCAN, on the faces, the cell without the guest is magnetic, which may be an artefact. The clean Cu parts more easily within itself, so this isn't where the joint would break, and its own atoms may also gain by staying on the other face.", "r²SCAN": -0.1, "RPBE": 0.38}, {"member": "Nb", "note": "In r²SCAN, on the faces, the cell without the guest is magnetic, which may be an artefact. The clean Cu parts more easily within itself, so this isn't where the joint would break, and its own atoms may also gain by staying on the other face.", "r²SCAN": 0.71, "PBEsol": 0.61, "RPBE": 0.74}, {"member": "Mo", "note": "In r²SCAN, on the faces, the cell without the guest is magnetic, which may be an artefact. The clean Cu parts more easily within itself, so this isn't where the joint would break, and its own atoms may also gain by staying on the other face.", "r²SCAN": 1.14, "PBEsol": 1.05, "RPBE": 1.1}, {"member": "Ru", "note": "In r²SCAN, on the faces, the cell without the guest is magnetic, which may be an artefact. The clean Cu parts more easily within itself, so this isn't where the joint would break, and its own atoms may also gain by staying on the other face.", "r²SCAN": 1.19, "PBEsol": 1.17, "RPBE": 1.15}, {"member": "Pd", "note": "In r²SCAN, on the faces, the cell without the guest is magnetic, which may be an artefact. The clean Cu parts more easily within itself, so this isn't where the joint would break, and its own atoms may also gain by staying on the other face.", "r²SCAN": -0.01}, {"member": "Ag", "note": "In r²SCAN, on the faces, the cell without the guest is magnetic, which may be an artefact. The clean Cu parts more easily within itself, so this isn't where the joint would break, and its own atoms may also gain by staying on the other face.", "r²SCAN": -0.56, "PBEsol": -0.52, "RPBE": -0.42}, {"member": "In", "note": "In r²SCAN, on the faces, the cell without the guest is magnetic, which may be an artefact. The clean Cu parts more easily within itself, so this isn't where the joint would break, and its own atoms may also gain by staying on the other face.", "r²SCAN": -1.17, "PBEsol": -1.13, "RPBE": -0.85}, {"member": "Sn", "note": "In r²SCAN, on the faces, the cell without the guest is magnetic, which may be an artefact. The clean Cu parts more easily within itself, so this isn't where the joint would break, and its own atoms may also gain by staying on the other face.", "r²SCAN": -1.41, "PBEsol": -1.37, "RPBE": -1.03}, {"member": "Hf", "note": "In r²SCAN, on the faces, the cell without the guest is magnetic, which may be an artefact. The clean Cu parts more easily within itself, so this isn't where the joint would break, and its own atoms may also gain by staying on the other face.", "r²SCAN": 0.04, "PBEsol": -0.04}, {"member": "Ta", "note": "In r²SCAN, on the faces, the cell without the guest is magnetic, which may be an artefact. The clean Cu parts more easily within itself, so this isn't where the joint would break, and its own atoms may also gain by staying on the other face.", "r²SCAN": 0.62, "RPBE": 0.66}, {"member": "W", "note": "In r²SCAN, on the faces, the cell without the guest is magnetic, which may be an artefact. The clean Cu parts more easily within itself, so this isn't where the joint would break, and its own atoms may also gain by staying on the other face.", "r²SCAN": 1.13, "PBEsol": 1.03, "RPBE": 1.11}, {"member": "Re", "note": "In r²SCAN, on the faces, the cell without the guest is magnetic, which may be an artefact. The clean Cu parts more easily within itself, so this isn't where the joint would break, and its own atoms may also gain by staying on the other face.", "r²SCAN": 1.46, "PBEsol": 1.37, "RPBE": 1.43}, {"member": "Pt", "note": "In r²SCAN, on the faces, the cell without the guest is magnetic, which may be an artefact. The clean Cu parts more easily within itself, so this isn't where the joint would break, and its own atoms may also gain by staying on the other face.", "r²SCAN": 0.23, "PBEsol": 0.31, "RPBE": 0.34}, {"member": "Au", "note": "In r²SCAN, on the faces, the cell without the guest is magnetic, which may be an artefact. The clean Cu parts more easily within itself, so this isn't where the joint would break, and its own atoms may also gain by staying on the other face.", "r²SCAN": -0.6, "RPBE": -0.42}, {"member": "Bi", "note": "In r²SCAN, on the faces, the cell without the guest is magnetic, which may be an artefact. The clean Cu parts more easily within itself, so this isn't where the joint would break, and its own atoms may also gain by staying on the other face.", "r²SCAN": -2.64, "PBEsol": -2.51, "RPBE": -1.97}]}, {"quantity": "change in the ideal work of separation, in eV for each guest, when the interface is parted into two free faces, with the guest on the face of the other material", "methods_and_checks": [{"for": ["H", "B", "C", "N", "O", "F", "Mg", "Al", "Si", "P", "S", "Cl", "Ti", "V", "Ni", "Zn", "Ga", "Ge", "Zr", "Nb", "Mo", "Ru", "Pd", "Ag", "In", "Sn", "Hf", "Ta", "W", "Re", "Pt", "Au", "Bi"], "about": "r²SCAN relaxations, from a learned potential's search, with the other methods as single points on those structures, scaled to their own lattices. They're at 0 K, with one guest in a small periodic cell. In our tests on 6 cases at interfaces, twice the area moved the lowest segregation energy by 0.04 eV on average (8% of the mean size, and at most 0.11 eV), and the change in the work of separation by 0.07 eV on average (8% of the mean size, and at most 0.18 eV). Harder searches on other potentials found a form over 0.05 eV lower, in the bulk or at the interface, in none of 20 random cases, and on the faces in 4 of 20. None of those tests had a compound wire or SiO2. This sort missed its lab check, of the sign of a guest's effect on adhesion. With the guest in the lowest form that counted on either face, r²SCAN (in some cases r²SCAN+rVV10) had the right sign in 12 of 13 cases where it lowers a measured adhesion, and in 6 of 11 where it raises one (3 of 11 before we found values on oxides' faces unsound, and stopped counting them). With the guest kept on the wire's face those were 9 of 13 and 9 of 11. Most of the measurements are loose, and a bare face can be far more reactive than a real one."}, {"for": ["Cr", "Mn", "Co"], "about": "r²SCAN relaxations, from a learned potential's search, with the other methods as single points on those structures, scaled to their own lattices. They're at 0 K, with one guest in a small periodic cell. In our tests on 6 cases at interfaces, twice the area moved the lowest segregation energy by 0.04 eV on average (8% of the mean size, and at most 0.11 eV), and the change in the work of separation by 0.07 eV on average (8% of the mean size, and at most 0.18 eV). Harder searches on other potentials found a form over 0.05 eV lower, in the bulk or at the interface, in none of 20 random cases, and on the faces in 4 of 20. None of those tests had a compound wire or SiO2. This sort missed its lab check, of the sign of a guest's effect on adhesion. With the guest in the lowest form that counted on either face, r²SCAN (in some cases r²SCAN+rVV10) had the right sign in 12 of 13 cases where it lowers a measured adhesion, and in 6 of 11 where it raises one (3 of 11 before we found values on oxides' faces unsound, and stopped counting them). With the guest kept on the wire's face those were 9 of 13 and 9 of 11. Most of the measurements are loose, and a bare face can be far more reactive than a real one."}], "members": [{"member": "H", "note": "In r²SCAN, on the faces, the cell without the guest is magnetic, which may be an artefact. The clean Cu parts more easily within itself, so this isn't where the joint would break, and its own atoms may also gain by staying on the other face.", "r²SCAN": -1.26, "PBEsol": -1.15, "RPBE": -1.13}, {"member": "B", "note": "In r²SCAN, on the faces, the cell without the guest is magnetic, which may be an artefact. The clean Cu parts more easily within itself, so this isn't where the joint would break, and its own atoms may also gain by staying on the other face.", "r²SCAN": -0.18, "RPBE": -0.16}, {"member": "C", "note": "In its lowest form at the interface the two sides have sheared by 0.4 Å, which one atom couldn't do to a wide interface, so its energy depends on the cell's coverage. In r²SCAN, on the faces, the cell without the guest is magnetic, which may be an artefact. The clean Cu parts more easily within itself, so this isn't where the joint would break, and its own atoms may also gain by staying on the other face.", "r²SCAN": -0.9, "PBEsol": -0.68, "RPBE": -0.83}, {"member": "N", "note": "In r²SCAN, on the faces, the cell without the guest is magnetic, which may be an artefact. The clean Cu parts more easily within itself, so this isn't where the joint would break, and its own atoms may also gain by staying on the other face.", "r²SCAN": -2.02, "PBEsol": -1.91, "RPBE": -1.97}, {"member": "O", "note": "In r²SCAN, on the faces, the cell without the guest is magnetic, which may be an artefact. The clean Cu parts more easily within itself, so this isn't where the joint would break, and its own atoms may also gain by staying on the other face.", "r²SCAN": -2.92, "PBEsol": -3.01}, {"member": "F", "note": "In r²SCAN, on the faces, the cell without the guest is magnetic, which may be an artefact. The clean Cu parts more easily within itself, so this isn't where the joint would break, and its own atoms may also gain by staying on the other face.", "r²SCAN": -3.33, "PBEsol": -3.41}, {"member": "Mg", "note": "In r²SCAN, on the faces, the cell without the guest is magnetic, which may be an artefact. The clean Cu parts more easily within itself, so this isn't where the joint would break, and its own atoms may also gain by staying on the other face.", "r²SCAN": -0.7, "PBEsol": -0.57}, {"member": "Al", "note": "In r²SCAN, on the faces, the cell without the guest is magnetic, which may be an artefact. The clean Cu parts more easily within itself, so this isn't where the joint would break, and its own atoms may also gain by staying on the other face."}, {"member": "Si", "note": "In r²SCAN, on the faces, the cell without the guest is magnetic, which may be an artefact. The clean Cu parts more easily within itself, so this isn't where the joint would break, and its own atoms may also gain by staying on the other face.", "r²SCAN": 0.17, "PBEsol": 0.35}, {"member": "P", "note": "In r²SCAN, on the faces, the cell without the guest is magnetic, which may be an artefact. The clean Cu parts more easily within itself, so this isn't where the joint would break, and its own atoms may also gain by staying on the other face.", "r²SCAN": -1.86, "PBEsol": -1.56}, {"member": "S", "note": "In r²SCAN, on the faces, the cell without the guest is magnetic, which may be an artefact. The clean Cu parts more easily within itself, so this isn't where the joint would break, and its own atoms may also gain by staying on the other face.", "r²SCAN": -3.67, "PBEsol": -3.46}, {"member": "Cl", "note": "In r²SCAN, on the faces, the cell without the guest is magnetic, which may be an artefact. The clean Cu parts more easily within itself, so this isn't where the joint would break, and its own atoms may also gain by staying on the other face.", "r²SCAN": -4.93, "PBEsol": -4.71, "RPBE": -4.53}, {"member": "Ti", "note": "In r²SCAN, on the faces, the cell without the guest is magnetic, which may be an artefact. The clean Cu parts more easily within itself, so this isn't where the joint would break, and its own atoms may also gain by staying on the other face."}, {"member": "V", "note": "In r²SCAN, on the faces, the cell without the guest is magnetic, which may be an artefact. The clean Cu parts more easily within itself, so this isn't where the joint would break, and its own atoms may also gain by staying on the other face.", "PBEsol": 0.57}, {"member": "Cr", "note": "In r²SCAN, on the faces, the cell without the guest is magnetic, which may be an artefact. The clean Cu parts more easily within itself, so this isn't where the joint would break, and its own atoms may also gain by staying on the other face.", "r²SCAN": -0.31, "PBEsol": 0.42}, {"member": "Mn", "RPBE": 0.0}, {"member": "Co", "note": "In r²SCAN, on the faces, the cell without the guest is magnetic, which may be an artefact. The clean Cu parts more easily within itself, so this isn't where the joint would break, and its own atoms may also gain by staying on the other face.", "PBEsol": 0.17}, {"member": "Ni", "note": "In r²SCAN, on the faces, the cell without the guest is magnetic, which may be an artefact. The clean Cu parts more easily within itself, so this isn't where the joint would break, and its own atoms may also gain by staying on the other face.", "r²SCAN": 0.02, "PBEsol": 0.14}, {"member": "Zn", "note": "In r²SCAN, on the faces, the cell without the guest is magnetic, which may be an artefact. The clean Cu parts more easily within itself, so this isn't where the joint would break, and its own atoms may also gain by staying on the other face.", "r²SCAN": -0.23, "PBEsol": -0.09}, {"member": "Ga", "note": "In r²SCAN, on the faces, the cell without the guest is magnetic, which may be an artefact. The clean Cu parts more easily within itself, so this isn't where the joint would break, and its own atoms may also gain by staying on the other face.", "r²SCAN": -0.1, "PBEsol": 0.16}, {"member": "Ge", "note": "In r²SCAN, on the faces, the cell without the guest is magnetic, which may be an artefact. The clean Cu parts more easily within itself, so this isn't where the joint would break, and its own atoms may also gain by staying on the other face.", "r²SCAN": -0.69, "PBEsol": -0.5}, {"member": "Zr", "note": "In r²SCAN, on the faces, the cell without the guest is magnetic, which may be an artefact. The clean Cu parts more easily within itself, so this isn't where the joint would break, and its own atoms may also gain by staying on the other face.", "r²SCAN": -0.42, "PBEsol": 0.2}, {"member": "Nb", "note": "In r²SCAN, on the faces, the cell without the guest is magnetic, which may be an artefact. The clean Cu parts more easily within itself, so this isn't where the joint would break, and its own atoms may also gain by staying on the other face.", "r²SCAN": 0.2, "PBEsol": 0.87}, {"member": "Mo", "note": "In r²SCAN, on the faces, the cell without the guest is magnetic, which may be an artefact. The clean Cu parts more easily within itself, so this isn't where the joint would break, and its own atoms may also gain by staying on the other face.", "r²SCAN": 0.25, "PBEsol": 0.7}, {"member": "Ru", "note": "In r²SCAN, on the faces, the cell without the guest is magnetic, which may be an artefact. The clean Cu parts more easily within itself, so this isn't where the joint would break, and its own atoms may also gain by staying on the other face.", "r²SCAN": -0.39}, {"member": "Pd", "note": "In r²SCAN, on the faces, the cell without the guest is magnetic, which may be an artefact. The clean Cu parts more easily within itself, so this isn't where the joint would break, and its own atoms may also gain by staying on the other face.", "r²SCAN": -0.55, "PBEsol": -0.39}, {"member": "Ag", "note": "In r²SCAN, on the faces, the cell without the guest is magnetic, which may be an artefact. The clean Cu parts more easily within itself, so this isn't where the joint would break, and its own atoms may also gain by staying on the other face.", "r²SCAN": -0.89, "PBEsol": -0.74}, {"member": "In", "note": "In r²SCAN, on the faces, the cell without the guest is magnetic, which may be an artefact. The clean Cu parts more easily within itself, so this isn't where the joint would break, and its own atoms may also gain by staying on the other face.", "r²SCAN": -1.07}, {"member": "Sn", "note": "In r²SCAN, on the faces, the cell without the guest is magnetic, which may be an artefact. The clean Cu parts more easily within itself, so this isn't where the joint would break, and its own atoms may also gain by staying on the other face.", "r²SCAN": -1.5, "PBEsol": -1.23}, {"member": "Hf", "note": "In r²SCAN, on the faces, the cell without the guest is magnetic, which may be an artefact. The clean Cu parts more easily within itself, so this isn't where the joint would break, and its own atoms may also gain by staying on the other face.", "r²SCAN": 0.23, "PBEsol": 0.67}, {"member": "Ta", "note": "In r²SCAN, on the faces, the cell without the guest is magnetic, which may be an artefact. The clean Cu parts more easily within itself, so this isn't where the joint would break, and its own atoms may also gain by staying on the other face.", "PBEsol": 1.31}, {"member": "W", "note": "In r²SCAN, on the faces, the cell without the guest is magnetic, which may be an artefact. The clean Cu parts more easily within itself, so this isn't where the joint would break, and its own atoms may also gain by staying on the other face.", "r²SCAN": 0.76, "PBEsol": 1.18}, {"member": "Re", "note": "In r²SCAN, on the faces, the cell without the guest is magnetic, which may be an artefact. The clean Cu parts more easily within itself, so this isn't where the joint would break, and its own atoms may also gain by staying on the other face.", "r²SCAN": 0.32, "PBEsol": 0.82}, {"member": "Pt", "note": "In r²SCAN, on the faces, the cell without the guest is magnetic, which may be an artefact. The clean Cu parts more easily within itself, so this isn't where the joint would break, and its own atoms may also gain by staying on the other face.", "PBEsol": -0.34}, {"member": "Au", "note": "In r²SCAN, on the faces, the cell without the guest is magnetic, which may be an artefact. The clean Cu parts more easily within itself, so this isn't where the joint would break, and its own atoms may also gain by staying on the other face.", "PBEsol": -0.78}, {"member": "Bi", "note": "In r²SCAN, on the faces, the cell without the guest is magnetic, which may be an artefact. The clean Cu parts more easily within itself, so this isn't where the joint would break, and its own atoms may also gain by staying on the other face.", "r²SCAN": -3.83, "PBEsol": -3.53}]}]}